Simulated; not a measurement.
{"formula": "BaTiO3", "space_group": "C2/c", "property": "spin–orbit splittings at the band edges", "method": {"name": "r²SCAN with spin–orbit coupling", "program": "dft", "known_error": "In our tests on 11 semiconductors with no atom heavier than tellurium, r²SCAN's split-off energies were typically 5% under the measured ones (in Carrier and Wei, arXiv:cond-mat/0403409), while its gaps are usually too narrow, and its spin splittings have had only one test against measurement (Sakano et al., arXiv:1205.3005)."}, "notes": ["The bands, and so the gap, were made self-consistent with spin–orbit coupling, with no atom moved.", "The crystal has an inversion, which with time reversal keeps every level twofold, so no band's spins are split.", "Coordinates of k are in the reciprocal axes of the conventional cell.", "The remaining notes are on the crystal's structure and ground state.", "The crystal lies 136 meV per atom above another structure of this formula, a measured one (COD 9016624) in space group R3m.", "In a wide-gap oxide of Ti, V, Nb, Ta, Mo or W, the gap in r²SCAN is typically 0 to 15% below the measured edge of absorption, by our tests."], "structure": {"cell": {"a": 10.961, "b": 11.136, "c": 5.172, "beta": 91}, "sites": [["Ba", "8f", 0.2194, 0.115, 0.3095], ["Ti", "4e", 0, 0.4298, 0.25], ["Ti", "4e", 0, 0.7903, 0.25], ["O", "8f", 0.0644, 0.2905, 0.4689], ["O", "8f", 0.1084, 0.4695, 0.9721], ["O", "8f", 0.1294, 0.117, 0.8328]], "relaxed_in": "r²SCAN", "starting_structure": "a calculated one from the Alexandria database"}, "values": {"r²SCAN_gap_without_the_coupling_eV": 3.65, "r²SCAN_gap_with_the_coupling_eV": 3.65, "valence_top_at": "zone-boundary point k = (0, 1, 0)", "conduction_bottom_at": "near k = (0.33, 0.17, −0.29)", "valence_spin_splitting_meV": 0, "valence_spin_splitting_coefficient_α_eV_Å": 0, "conduction_spin_splitting_meV": 0, "conduction_spin_splitting_coefficient_α_eV_Å": 0}, "measured": ["Measured on BaTiO3 (tetragonal, P4mm): band gap 3.2 eV (approximate).", "Measured on BaTiO3 (tetragonal perovskite): band gap 3.2 eV (approximate value).", "Measured on BaTiO3 (tetragonal, P4mm): band gap 3.2 eV."], "ground_state": {"method": "r²SCAN", "program": "dft", "energy_above_hull_meV_per_atom": 136, "magnetic_order": "none"}, "notes_on_the_results": {"notes": ["Without the coupling, neither edge is a threefold level that lies clear of the other bands, so no split-off energy is given."]}, "run_times": {"this_property": ["r²SCAN+SOC single point with band energies (20 atoms, 30 k-points, with a search for the band edges over many further k-points): 28 s on 16 vCPUs (AMD EPYC)."]}}